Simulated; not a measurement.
{"formula": "YMgPd5Si2", "space_group": "P4/mmm", "property": "relaxed structure and formation energy", "method": {"name": "r²SCAN", "program": "dft", "known_error": "On alloys and other crystals with few anions or none in our tests, it missed measured formation enthalpies by 0.05 eV per atom and volumes by 1.5% on average. Its competing phases and elements may have used any of our builds. Put on one zero, their energies agreed within 0.13 meV per atom in nine of ten, but about one magnetic run in fifty ended in another state."}, "notes": ["A learned potential took the relaxation's first steps, and DFT finished it. No distortion of lower symmetry was looked for, except any that an order of spins or orbitals brings, so the crystal may be unstable against one.", "The hull is built from a list of measured and predicted phases of these elements, in the same method. Most of those were relaxed by a learned potential and then loosely by DFT, which in a few left the potential's cell as it was.", "In our tests the cohesive energies of 22 transition metals missed by 0.4 eV per atom on average, and a compound carries its elements' errors in proportion.", "The states at the Fermi level are averaged over about 0.1 eV.", "A label such as Pd1 counts that element's sites, in the structure's order.", "Our list of phases has no other structure of this formula, so none was compared."], "structure": {"cell": {"a": 4.108, "c": 8.853}, "sites": [["Y", "1a", 0, 0, 0], ["Mg", "1b", 0, 0, 0.5], ["Pd", "1c", 0.5, 0.5, 0], ["Pd", "4i", 0, 0.5, 0.2383], ["Si", "2h", 0.5, 0.5, 0.3709]], "relaxed_in": "r²SCAN", "before_relaxation": {"source": "a calculated one from the Alexandria database", "space_group": "P4/mmm", "cell": {"a": 4.142, "c": 8.902}, "sites": [["Y", "1a", 0, 0, 0], ["Mg", "1b", 0, 0, 0.5], ["Pd", "1c", 0.5, 0.5, 0], ["Pd", "4i", 0, 0.5, 0.2391], ["Si", "2h", 0.5, 0.5, 0.3719]]}}, "values": {"formation_energy_eV_per_atom": -0.764, "energy_above_hull_meV_per_atom": 89, "cohesive_energy_eV_per_atom": 4.73, "band_gap_eV": 0.0, "states_at_fermi_level_per_eV_per_atom": 0.18, "unenhanced_sommerfeld_coefficient_mJ_per_K2_per_mol_of_atoms": 0.43, "density_g_per_cm3": 7.8, "volume_Å3_per_atom": 16.6, "magnetic_order": "none", "dimensions_of_bonding": 3, "is_polar": false, "nearest_neighbours_Å": {"Si–Si": 2.29, "Pd–Si": 2.37, "Y–Pd": 2.9, "Mg–Pd": 3.1}, "neighbours": {"Y": "12 Pd (4 at 2.90 and 8 at 2.94 Å) [cuboctahedron]", "Mg": "8 Pd at 3.10 Å and 8 Si at 3.12 Å", "Pd1": "4 Y at 2.90 Å and 8 Pd at 2.94 Å", "Pd2": "2 Si at 2.37 Å (120° apart), 6 Pd (4 at 2.90 and 2 at 2.94 Å), 2 Y at 2.94 Å and 2 Mg at 3.10 Å", "Si": "1 Si at 2.29 Å, 4 Pd at 2.37 Å and 4 Mg at 3.12 Å"}, "lowest_mixture_of_other_formulas": [{"formula": "Y3Pd20Si6", "space_group": "Fm-3m", "share_of_atoms": 0.46, "formation_energy_eV_per_atom": -0.834, "structure_is_by_analogy": true}, {"formula": "YPd2Si2", "space_group": "I4/mmm", "share_of_atoms": 0.318, "formation_energy_eV_per_atom": -0.976, "structure_is_from": "the Materials Project"}, {"formula": "MgPd", "space_group": "Pm-3m", "share_of_atoms": 0.222, "formation_energy_eV_per_atom": -0.717, "structure_is_from": "the Materials Project"}], "energy_above_that_mixture_meV_per_atom": 89}, "notes_on_the_results": {"notes": ["The formation energy is relative to hcp Y (ferromagnetic in r²SCAN, unlike the real metal; the moments lower that metal by about 40 meV per Y atom), hcp Mg, fcc Pd (ferromagnetic in r²SCAN, unlike the real metal; the moments lower that metal by about 10 meV per Pd atom) and diamond Si.", "No lower state came from starting with parallel spins."]}, "run_times": {"relaxation_and_ground_state": ["The learned potential PET-MAD, first guess at the structure, which DFT may not use (9 atoms): 12 s on 4 vCPUs (AMD EPYC).", "r²SCAN single point, 5 runs (9 atoms): from 7 s (216 k-points, light settings) to 16 s (576 k-points) on 4 vCPUs (Intel Xeon), summing to 62 s.", "r²SCAN relaxation (9 atoms, 294 k-points, 5 steps): 18 s on 4 vCPUs (Intel Xeon).", "r²SCAN relaxation (9 atoms, 576 k-points, 4 steps): 23 s on 16 vCPUs (Intel Xeon).", "r²SCAN single point with band energies (9 atoms, 294 k-points, bands at 148 k-points): 7 s on 16 vCPUs (AMD EPYC).", "Together these used 14 vCPU-minutes."]}}